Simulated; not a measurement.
{"formula": "Cs3Ta2OCl10", "space_group": "I4/mmm", "property": "electric field gradients and quadrupole couplings", "method": {"name": "r²SCAN+rVV10", "program": "dft", "known_error": "In our tests on 74 crystals, none a known magnet or with a U, 83 quadrupole couplings lay typically 10% from the measured ones, but small ones can be far off, and in four salts with nearly degenerate d orbitals Fe's Mössbauer splittings were mostly 1.6 to 3 times too large."}, "notes": ["The gradients are for atoms at rest. Vzz is the tensor's principal value of largest size. A coupling is the size of eQVzz/h, for the isotope's tabulated quadrupole moment Q (Stone, IAEA, INDC(NDS)-0833, 2021). A site's number counts its element's sites in the structure's order.", "Spin–orbit coupling is left out, which can move the gradients at and beside Ta. In our tests it moved some heavy elements' by next to nothing, and Bi's in Bi₂Se₃ by over half.", "The gradients are those of the magnetic state, whose order, uneven filling of the orbitals or slight distortion can give a site a gradient or an asymmetry that the structure's symmetry forbids. Where it makes a site's atoms differ, the largest is given. An NQR line leaves out the hyperfine field of that order, which would split it.", "The remaining notes are on the crystal's structure and ground state.", "r²SCAN+rVV10 can choose the wrong magnetic order, or give one to a crystal that really has none."], "caution": "Some of these results are doubtful; see the notes after them.", "structure": {"cell": {"a": 7.372, "c": 17.832}, "sites": [["Cs", "2a", 0, 0, 0], ["Cs", "4d", 0, 0.5, 0.25], ["Ta", "4e", 0, 0, 0.3944], ["O", "2b", 0, 0, 0.5], ["Cl", "4e", 0, 0, 0.2549], ["Cl", "16m", 0.2296, 0.2296, 0.3886]], "relaxed_in": "r²SCAN+rVV10", "starting_structure": "a calculated one, made by putting other elements into a structure from the Materials Project or the Crystallography Open Database and relaxing it with the learned potential PET-OMat"}, "values": {"sites": {"Cs1": {"Vzz_1e21_V_per_m2": 2.3, "asymmetry": 0.04, "isotope": "133Cs", "quadrupole_coupling_size_MHz": 0.19, "highest_NQR_line_MHz": 0.041}, "Cs2": {"Vzz_1e21_V_per_m2": -0.66, "asymmetry": 0.5, "isotope": "133Cs", "quadrupole_coupling_size_MHz": 0.055, "highest_NQR_line_MHz": 0.011}, "Ta": {"Vzz_1e21_V_per_m2": -31.9, "asymmetry": 0.7, "isotope": "181Ta", "quadrupole_coupling_size_MHz": 2444, "highest_NQR_line_MHz": 497}, "O": {"Vzz_1e21_V_per_m2": -0.29, "asymmetry": 0.87, "isotope": "17O", "quadrupole_coupling_size_MHz": 0.182, "highest_NQR_line_MHz": 0.049}, "Cl1": {"Vzz_1e21_V_per_m2": 7.16, "asymmetry": 0.24, "Vzz_axis": "along c (towards a neighbouring Ta)", "isotope": "35Cl", "quadrupole_coupling_size_MHz": 14.1, "highest_NQR_line_MHz": 7.14}, "Cl2": {"Vzz_1e21_V_per_m2": 8.87, "asymmetry": 0.28, "Vzz_axis": "at right angles to c (towards a neighbouring Ta)", "isotope": "35Cl", "quadrupole_coupling_size_MHz": 17.5, "highest_NQR_line_MHz": 8.88}}}, "ground_state": {"method": "r²SCAN+rVV10", "program": "dft", "energy_above_hull_meV_per_atom": 1, "magnetic_order": "ferromagnetic", "kind_of_order_is_decided_in_this_method": false}, "notes_on_the_results": {"notes": ["By Löwdin's projections, Cl1's p orbital along the axis of Vzz holds 1.75 electrons, and the two across it 1.85 each on average; Cl2's p orbital along the axis of Vzz holds 1.69 electrons, and the two across it 1.84 each on average. These counts move charge from anions to cations, so they compare only between sites with like neighbours, and to about 0.03 electron. In our tests an imbalance of under 0.2 electron followed the gradient poorly.", "Where the asymmetry is near 1, Vzz's sign and axis say little.", "The remaining notes are on the crystal's structure and ground state.", "The magnetic order is undecided, since the lowest states are too close to rank with confidence.", "In r²SCAN+rVV10, a gap as narrow as this crystal's is often half the real one, or less."]}, "run_times": {"this_property": ["r²SCAN+rVV10 single point with electric field gradients (16 atoms, 75 k-points, spin-polarised): 18 s on 16 vCPUs (AMD EPYC).", "r²SCAN+rVV10 single point (16 atoms, 75 k-points, spin-polarised): 22 s on 16 vCPUs (AMD EPYC).", "Together these used 11 vCPU-minutes."]}}